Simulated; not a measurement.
{"formula": "Rh4CuIn3", "space_group": "P4/mmm", "property": "Bader charges", "method": {"name": "r²SCAN, with Bader's analysis of the density", "program": "our DFT code", "known_error": "In our tests on over 100 crystals, our DFT code's and VASP's mean charges of an element differed by 0.01 e in the median, and by about 0.3 e at most, in perchlorates, where our DFT code's match a calculation with all the electrons."}, "notes": ["A Bader charge is not an oxidation state: in a salt it's usually smaller, and in an alloy it also counts how the atoms share the space.", "Our own script averages the atoms' charges, and gives any maximum of the density on a bond between two like atoms of a non-metal or metalloid to those atoms.", "Electrons between the atoms, as in an electride, count as an atom's unless the density has a maximum there."], "values": {"mean_charges_e": {"Rh": -0.58, "Cu": 0.18, "In": 0.71}, "mean_basin_volumes_Å3": {"Rh": 17.3, "Cu": 11.8, "In": 14.3}}, "structure": {"cell": {"a": 4.45, "c": 6.267}, "sites": [["Rh", "4i", 0, 0.5, 0.2437], ["Cu", "1a", 0, 0, 0], ["In", "1b", 0, 0, 0.5], ["In", "1c", 0.5, 0.5, 0], ["In", "1d", 0.5, 0.5, 0.5]], "relaxed_in": "r²SCAN", "starting_structure": "a calculated one from the Alexandria database"}, "ground_state": {"method": "r²SCAN", "program": "our DFT code", "energy_above_hull_meV_per_atom": 11, "magnetic_order": "none"}, "run_times": {"this_property": ["Our DFT code, r²SCAN single point with Bader charges (8 atoms, 720 k-points): 22 s on 4 vCPUs (AMD EPYC)."]}}